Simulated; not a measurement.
{"material": "amorphous Al₀.₆Ti₀.₄O₁.₂₄N₀.₃₁ on GaN", "family": "amorphous insulators on GaN and silicon carbide", "design": {"channel": "GaN", "host": "Al", "guest": "Ti", "share": 0.4, "nitrogen": 0.2}, "what": "one periodic stack of amorphous Al₀.₆Ti₀.₄O₁.₂₄N₀.₃₁ and GaN(0001), with two interfaces", "formula": "Al30Ga120Ti20H18N138O67", "method": "Quenched from the melt with the learned potential PET-MAD, and partly relaxed in r²SCAN with the channel's inner planes held. The barriers use this stack's line-up, HSE06 edges for the channel, and dielectric-dependent PBE0 edges for the vibrating glass. The channel is two mirrored halves, whose backs are capped with hydrogen and face each other across a gap.", "check_against_measurements": {"summary": "Barriers for holes were compared with 18 photoemission values from three groups, mostly of simple oxides on GaN. A change of insulator within one group's values was 0.63 eV off, against 1.03 eV for predicting no change, but among the metal oxides alone it was hardly better than predicting no change. Barriers for electrons failed the same check (1.6 eV off, no better than no change), and oxynitrides, the interface's own dipole and the other properties are unchecked.", "properties": {"barrier for holes": {"bar": "missed, with an error in a change of 0.63 eV, where 0.5 was allowed and predicting no change gives 1.03", "least_change_taken_as_resolved": "0.65 eV"}}, "failed": {"barrier for electrons": "an error in a change of 1.63 eV, against a bar of 0.50 and 1.60 for predicting no change"}}, "known_limit": "Against 12 measured cases on GaN and SiC, ten of this method's conduction edges were within about 0.8 eV, as often high as low. MgO's was about 3 eV too low, and that of an oxide of Al and Ti 1.5 eV too high. So a change in the barrier for electrons between insulators was no better than predicting none.", "caveats": ["By our own rule, a cell is partly crystallised if its cations' strongest Bragg peak is over half a perfect crystal's. Glassy ones have 0.15 to 0.4 of it, and some lie between.", "The hybrid's gaps of these glasses can miss those of real films by about 2 eV either way. Silica's is 9.9 eV against a measured 8.9 (Afanas'ev and Stesmans, 2000), and MgO's barriers on GaN are 2.3 eV for holes and 0.1 for electrons, against a measured 1.2 and 2.8 (Supardan and colleagues, 2019)."], "why_null": "On GaN, this method put the conduction edge about 3 eV too low for MgO, and 1.5 eV too high for an oxide of Al and Ti, so it gives no barrier for electrons for insulators like those.", "against_photoemission": "This very pair wasn't compared. In the check's Al₀.₆₄Ti₀.₃₆O₁.₆₈ on GaN, the insulator's conduction edge over the channel's valence edge is 1.55 eV above one group's measured value, and the barrier for holes is 0.66 eV above one group's measured value. Nitrogen moves the valence edge, and this design may miss by another amount.", "quench_ps": 13.8, "partly_crystallised": false, "strongest_bragg_peak_of_the_cations": 0.167, "barriers_ev": {"electrons": null, "holes": -0.075}, "r2scan_gap_at_one_k_point_ev": 1.38, "largest_force_left_ev_angstrom": 0.114, "structure_from_learned_potential": {"lattice_angstrom": [[9.567, 5.524, 0.0], [-9.567, 5.524, 0.0], [0.0, 0.0, 45.822]], "sites_fractional": [["Ga", 0.9977, 0.5022, 0.6118], ["Ga", 0.1691, 0.8383, 0.6128], ["Ga", 0.0004, 0.0081, 0.6098], ["Ga", 0.1678, 0.3411, 0.6098], ["Ga", 0.3373, 0.6781, 0.6159], ["Ga", 0.3321, 0.1727, 0.6118], ["Ga", 0.497, 0.5046, 0.6134], ["Ga", 0.6705, 0.8407, 0.614], ["Ga", 0.5052, 0.0067, 0.6127], ["Ga", 0.6651, 0.336, 0.6124], ["Ga", 0.8324, 0.6713, 0.6098], ["Ga", 0.8348, 0.1716, 0.6082], ["N", 0.1678, 0.6705, 0.5997], ["N", 0.3358, 0.0055, 0.5997], ["N", 0.1688, 0.1739, 0.597], ["N", 0.3344, 0.5107, 0.599], ["N", 0.502, 0.8383, 0.5992], ["N", 0.4993, 0.3386, 0.5983], ["N", 0.6636, 0.6704, 0.5987], ["N", 0.8326, 0.0028, 0.5966], ["N", 0.6667, 0.1717, 0.5971], ["N", 0.8322, 0.5034, 0.5978], ["N", 0.0036, 0.8402, 0.5984], ["N", 0.0019, 0.3393, 0.5968], ["Ga", 0.1677, 0.6671, 0.5564], ["Ga", 0.334, 0.0008, 0.5561], ["Ga", 0.1674, 0.1678, 0.5548], ["Ga", 0.3345, 0.5026, 0.556], ["Ga", 0.5004, 0.8335, 0.5564], ["Ga", 0.5001, 0.3344, 0.5558], ["Ga", 0.6655, 0.6671, 0.5559], ["Ga", 0.8324, 0.9992, 0.5547], ["Ga", 0.6658, 0.1672, 0.555], ["Ga", 0.833, 0.4998, 0.5554], ["Ga", 0.0011, 0.8343, 0.5554], ["Ga", 0.0005, 0.3344, 0.5546], ["N", 0.0, 0.5, 0.5417], ["N", 0.1667, 0.8333, 0.5417], ["N", 0.0, 0.0, 0.5417], ["N", 0.1667, 0.3333, 0.5417], ["N", 0.3333, 0.6667, 0.5417], ["N", 0.3333, 0.1667, 0.5417], ["N", 0.5, 0.5, 0.5417], ["N", 0.6667, 0.8333, 0.5417], ["N", 0.5, 0.0, 0.5417], ["N", 0.6667, 0.3333, 0.5417], ["N", 0.8333, 0.6667, 0.5417], ["N", 0.8333, 0.1667, 0.5417], ["Ga", 0.0, 0.5, 0.499], ["Ga", 0.1667, 0.8333, 0.499], ["Ga", 0.0, 0.0, 0.499], ["Ga", 0.1667, 0.3333, 0.499], ["Ga", 0.3333, 0.6667, 0.499], ["Ga", 0.3333, 0.1667, 0.499], ["Ga", 0.5, 0.5, 0.499], ["Ga", 0.6667, 0.8333, 0.499], ["Ga", 0.5, 0.0, 0.499], ["Ga", 0.6667, 0.3333, 0.499], ["Ga", 0.8333, 0.6667, 0.499], ["Ga", 0.8333, 0.1667, 0.499], ["N", 0.1667, 0.6667, 0.485], ["N", 0.3333, 1.0, 0.485], ["N", 0.1667, 0.1667, 0.485], ["N", 0.3333, 0.5, 0.485], ["N", 0.5, 0.8333, 0.485], ["N", 0.5, 0.3333, 0.485], ["N", 0.6667, 0.6667, 0.485], ["N", 0.8333, 1.0, 0.485], ["N", 0.6667, 0.1667, 0.485], ["N", 0.8333, 0.5, 0.485], ["N", 0.0, 0.8333, 0.485], ["N", 1.0, 0.3333, 0.485], ["Ga", 0.1667, 0.6667, 0.4423], ["Ga", 0.3333, 1.0, 0.4423], ["Ga", 0.1667, 0.1667, 0.4423], ["Ga", 0.3333, 0.5, 0.4423], ["Ga", 0.5, 0.8333, 0.4423], ["Ga", 0.5, 0.3333, 0.4423], ["Ga", 0.6667, 0.6667, 0.4423], ["Ga", 0.8333, 1.0, 0.4423], ["Ga", 0.6667, 0.1667, 0.4423], ["Ga", 0.8333, 0.5, 0.4423], ["Ga", 0.0, 0.8333, 0.4423], ["Ga", 1.0, 0.3333, 0.4423], ["N", 0.0, 0.5, 0.4283], ["N", 0.1667, 0.8333, 0.4283], ["N", 0.0, 0.0, 0.4283], ["N", 0.1667, 0.3333, 0.4283], ["N", 0.3333, 0.6667, 0.4283], ["N", 0.3333, 0.1667, 0.4283], ["N", 0.5, 0.5, 0.4283], ["N", 0.6667, 0.8333, 0.4283], ["N", 0.5, 0.0, 0.4283], ["N", 0.6667, 0.3333, 0.4283], ["N", 0.8333, 0.6667, 0.4283], ["N", 0.8333, 0.1667, 0.4283], ["Ga", 0.0, 0.5, 0.3856], ["Ga", 0.1667, 0.8333, 0.3856], ["Ga", 0.0, 0.0, 0.3856], ["Ga", 0.1667, 0.3333, 0.3856], ["Ga", 0.3333, 0.6667, 0.3856], ["Ga", 0.3333, 0.1667, 0.3856], ["Ga", 0.5, 0.5, 0.3856], ["Ga", 0.6667, 0.8333, 0.3856], ["Ga", 0.5, 0.0, 0.3856], ["Ga", 0.6667, 0.3333, 0.3856], ["Ga", 0.8333, 0.6667, 0.3856], ["Ga", 0.8333, 0.1667, 0.3856], ["N", 0.1667, 0.6667, 0.3716], ["N", 0.3333, 1.0, 0.3716], ["N", 0.1667, 0.1667, 0.3716], ["N", 0.3333, 0.5, 0.3716], ["N", 0.5, 0.8333, 0.3716], ["N", 0.5, 0.3333, 0.3716], ["N", 0.6667, 0.6667, 0.3716], ["N", 0.8333, 1.0, 0.3716], ["N", 0.6667, 0.1667, 0.3716], ["N", 0.8333, 0.5, 0.3716], ["N", 0.0, 0.8333, 0.3716], ["N", 1.0, 0.3333, 0.3716], ["H", 0.3333, 1.0, 0.3494], ["H", 0.1667, 0.1667, 0.3494], ["H", 0.3333, 0.5, 0.3494], ["H", 0.5, 0.8333, 0.3494], ["H", 0.6667, 0.6667, 0.3494], ["H", 0.6667, 0.1667, 0.3494], ["H", 0.8333, 0.5, 0.3494], ["H", 0.0, 0.8333, 0.3494], ["H", 1.0, 0.3333, 0.3494], ["Ga", 0.0008, 0.5075, 0.9994], ["Ga", 0.1735, 0.8357, 0.001], ["Ga", 0.999, 0.9998, 0.002], ["Ga", 0.1689, 0.3368, 0.0003], ["Ga", 0.331, 0.6644, 0.9988], ["Ga", 0.326, 0.1627, 0.9995], ["Ga", 0.5017, 0.5008, 0.0012], ["Ga", 0.6609, 0.8255, 0.0002], ["Ga", 0.5004, 0.9961, 0.0007], ["Ga", 0.6596, 0.3317, 0.9985], ["Ga", 0.8381, 0.6704, 0.9973], ["Ga", 0.8329, 0.1663, 0.0064], ["N", 0.1686, 0.6674, 0.0149], ["N", 0.3381, 0.0038, 0.0145], ["N", 0.1627, 0.1683, 0.0147], ["N", 0.3336, 0.4996, 0.0144], ["N", 0.4986, 0.8295, 0.0144], ["N", 0.4951, 0.3298, 0.0139], ["N", 0.6705, 0.6652, 0.0144], ["N", 0.8277, 0.9964, 0.0142], ["N", 0.6667, 0.1687, 0.0135], ["N", 0.828, 0.4979, 0.0122], ["N", 0.0049, 0.8361, 0.0144], ["N", 0.9998, 0.3367, 0.0128], ["Ga", 0.1678, 0.6672, 0.0569], ["Ga", 0.3337, 0.0007, 0.0569], ["Ga", 0.1669, 0.1671, 0.057], ["Ga", 0.3338, 0.5006, 0.0567], ["Ga", 0.4995, 0.8322, 0.0567], ["Ga", 0.4993, 0.3328, 0.0565], ["Ga", 0.6677, 0.6661, 0.0567], ["Ga", 0.8323, 0.9977, 0.0576], ["Ga", 0.6651, 0.1673, 0.0572], ["Ga", 0.8323, 0.5003, 0.0557], ["Ga", 0.0006, 0.8328, 0.0567], ["Ga", 0.0018, 0.3358, 0.0571], ["N", 0.0, 0.5, 0.0706], ["N", 0.1667, 0.8333, 0.0706], ["N", 0.0, 0.0, 0.0706], ["N", 0.1667, 0.3333, 0.0706], ["N", 0.3333, 0.6667, 0.0706], ["N", 0.3333, 0.1667, 0.0706], ["N", 0.5, 0.5, 0.0706], ["N", 0.6667, 0.8333, 0.0706], ["N", 0.5, 0.0, 0.0706], ["N", 0.6667, 0.3333, 0.0706], ["N", 0.8333, 0.6667, 0.0706], ["N", 0.8333, 0.1667, 0.0706], ["Ga", 0.0, 0.5, 0.1134], ["Ga", 0.1667, 0.8333, 0.1134], ["Ga", 0.0, 0.0, 0.1134], ["Ga", 0.1667, 0.3333, 0.1134], ["Ga", 0.3333, 0.6667, 0.1134], ["Ga", 0.3333, 0.1667, 0.1134], ["Ga", 0.5, 0.5, 0.1134], ["Ga", 0.6667, 0.8333, 0.1134], ["Ga", 0.5, 0.0, 0.1134], ["Ga", 0.6667, 0.3333, 0.1134], ["Ga", 0.8333, 0.6667, 0.1134], ["Ga", 0.8333, 0.1667, 0.1134], ["N", 0.1667, 0.6667, 0.1273], ["N", 0.3333, 1.0, 0.1273], ["N", 0.1667, 0.1667, 0.1273], ["N", 0.3333, 0.5, 0.1273], ["N", 0.5, 0.8333, 0.1273], ["N", 0.5, 0.3333, 0.1273], ["N", 0.6667, 0.6667, 0.1273], ["N", 0.8333, 1.0, 0.1273], ["N", 0.6667, 0.1667, 0.1273], ["N", 0.8333, 0.5, 0.1273], ["N", 0.0, 0.8333, 0.1273], ["N", 1.0, 0.3333, 0.1273], ["Ga", 0.1667, 0.6667, 0.17], ["Ga", 0.3333, 1.0, 0.17], ["Ga", 0.1667, 0.1667, 0.17], ["Ga", 0.3333, 0.5, 0.17], ["Ga", 0.5, 0.8333, 0.17], ["Ga", 0.5, 0.3333, 0.17], ["Ga", 0.6667, 0.6667, 0.17], ["Ga", 0.8333, 1.0, 0.17], ["Ga", 0.6667, 0.1667, 0.17], ["Ga", 0.8333, 0.5, 0.17], ["Ga", 0.0, 0.8333, 0.17], ["Ga", 1.0, 0.3333, 0.17], ["N", 0.0, 0.5, 0.184], ["N", 0.1667, 0.8333, 0.184], ["N", 0.0, 0.0, 0.184], ["N", 0.1667, 0.3333, 0.184], ["N", 0.3333, 0.6667, 0.184], ["N", 0.3333, 0.1667, 0.184], ["N", 0.5, 0.5, 0.184], ["N", 0.6667, 0.8333, 0.184], ["N", 0.5, 0.0, 0.184], ["N", 0.6667, 0.3333, 0.184], ["N", 0.8333, 0.6667, 0.184], ["N", 0.8333, 0.1667, 0.184], ["Ga", 0.0, 0.5, 0.2267], ["Ga", 0.1667, 0.8333, 0.2267], ["Ga", 0.0, 0.0, 0.2267], ["Ga", 0.1667, 0.3333, 0.2267], ["Ga", 0.3333, 0.6667, 0.2267], ["Ga", 0.3333, 0.1667, 0.2267], ["Ga", 0.5, 0.5, 0.2267], ["Ga", 0.6667, 0.8333, 0.2267], ["Ga", 0.5, 0.0, 0.2267], ["Ga", 0.6667, 0.3333, 0.2267], ["Ga", 0.8333, 0.6667, 0.2267], ["Ga", 0.8333, 0.1667, 0.2267], ["N", 0.1667, 0.6667, 0.2407], ["N", 0.3333, 1.0, 0.2407], ["N", 0.1667, 0.1667, 0.2407], ["N", 0.3333, 0.5, 0.2407], ["N", 0.5, 0.8333, 0.2407], ["N", 0.5, 0.3333, 0.2407], ["N", 0.6667, 0.6667, 0.2407], ["N", 0.8333, 1.0, 0.2407], ["N", 0.6667, 0.1667, 0.2407], ["N", 0.8333, 0.5, 0.2407], ["N", 0.0, 0.8333, 0.2407], ["N", 1.0, 0.3333, 0.2407], ["H", 0.3333, 1.0, 0.2629], ["H", 0.1667, 0.1667, 0.2629], ["H", 0.3333, 0.5, 0.2629], ["H", 0.5, 0.8333, 0.2629], ["H", 0.6667, 0.6667, 0.2629], ["H", 0.6667, 0.1667, 0.2629], ["H", 0.8333, 0.5, 0.2629], ["H", 0.0, 0.8333, 0.2629], ["H", 1.0, 0.3333, 0.2629], ["Al", 0.7526, 0.7517, 0.6737], ["Ti", 0.753, 0.3708, 0.8225], ["Al", 0.8423, 0.8535, 0.9458], ["O", 0.5817, 0.5063, 0.7517], ["N", 0.4293, 0.479, 0.8043], ["O", 0.4197, 0.8591, 0.7045], ["O", 0.2092, 0.5322, 0.79], ["O", 0.143, 0.5971, 0.8494], ["O", 0.0053, 0.0526, 0.6489], ["O", 0.5274, 0.9877, 0.9613], ["N", 0.2972, 0.162, 0.9582], ["O", 0.4707, 0.48, 0.6539], ["N", 0.9132, 0.4405, 0.8027], ["Al", 0.464, 0.3269, 0.9453], ["Al", 0.6828, 0.1698, 0.6699], ["Al", 0.5819, 0.0238, 0.8421], ["Ti", 0.0209, 0.9486, 0.8915], ["O", 0.9472, 0.5961, 0.9056], ["O", 0.2084, 0.2132, 0.7031], ["O", 0.9331, 0.7777, 0.8694], ["Ti", 0.0892, 0.5725, 0.8867], ["N", 0.3543, 0.7013, 0.6589], ["Ti", 0.2282, 0.5215, 0.7473], ["Ti", 0.7524, 0.6598, 0.8636], ["Al", 0.7748, 0.0182, 0.8957], ["O", 0.2241, 0.7074, 0.9104], ["O", 0.6485, 0.2861, 0.8977], ["O", 0.8238, 0.3094, 0.6922], ["Al", 0.6928, 0.9308, 0.7893], ["O", 0.7955, 0.4507, 0.7456], ["O", 0.9669, 0.4709, 0.6515], ["O", 0.5074, 0.4948, 0.9603], ["O", 0.6908, 0.5606, 0.8974], ["N", 0.5997, 0.1676, 0.7346], ["Al", 0.1362, 0.1668, 0.9447], ["Al", 0.8488, 0.0392, 0.6692], ["Ti", 0.9321, 0.8894, 0.7586], ["O", 0.1609, 0.3448, 0.6516], ["O", 0.6705, 0.7899, 0.9603], ["O", 0.536, 0.0142, 0.6531], ["O", 0.5461, 0.6331, 0.8631], ["Al", 0.9347, 0.9441, 0.8251], ["N", 0.3449, 0.6528, 0.9583], ["O", 0.9819, 0.0183, 0.9615], ["O", 0.98, 0.18, 0.692], ["O", 0.8356, 0.1779, 0.6488], ["Al", 0.9571, 0.6109, 0.7299], ["O", 0.3207, 0.961, 0.7701], ["N", 0.6961, 0.864, 0.6552], ["O", 0.3688, 0.5203, 0.7107], ["O", 0.6983, 0.0323, 0.6936], ["Al", 0.8925, 0.187, 0.8327], ["Ti", 0.9993, 0.7637, 0.6785], ["O", 0.3825, 0.5212, 0.9152], ["N", 0.258, 0.2055, 0.8061], ["O", 0.7152, 0.7879, 0.7796], ["O", 0.1679, 0.8315, 0.654], ["O", 0.1169, 0.7372, 0.7048], ["O", 0.1635, 0.3322, 0.9588], ["O", 0.3328, 0.0362, 0.7111], ["O", 0.0863, 0.4223, 0.9099], ["N", 0.9183, 0.1611, 0.8715], ["Ti", 0.6066, 0.1444, 0.9332], ["O", 0.8348, 0.6789, 0.6501], ["O", 0.8685, 0.5852, 0.6954], ["N", 0.1149, 0.0502, 0.7472], ["O", 0.8907, 0.2457, 0.7519], ["O", 0.9376, 0.745, 0.7455], ["Ti", 0.5437, 0.6139, 0.7756], ["Ti", 0.393, 0.8273, 0.9323], ["Ti", 0.4743, 0.1959, 0.8806], ["Ti", 0.4294, 0.9932, 0.7366], ["O", 0.2162, 0.8517, 0.9609], ["O", 0.9276, 0.8672, 0.6894], ["Al", 0.9878, 0.3387, 0.6753], ["Ti", 0.2979, 0.5176, 0.6756], ["Ti", 0.4512, 0.3256, 0.8134], ["O", 0.06, 0.04, 0.8526], ["O", 0.6179, 0.3384, 0.796], ["N", 0.4252, 0.0357, 0.9156], ["N", 0.8894, 0.722, 0.9577], ["Al", 0.5434, 0.8753, 0.6749], ["O", 0.0234, 0.5555, 0.961], ["O", 0.6031, 0.2911, 0.9582], ["N", 0.1766, 0.3373, 0.7556], ["O", 0.6456, 0.6775, 0.702], ["O", 0.5651, 0.882, 0.8187], ["O", 0.6353, 0.9428, 0.8699], ["O", 0.462, 0.0687, 0.8531], ["Al", 0.9141, 0.2839, 0.8983], ["O", 0.8361, 0.9015, 0.9087], ["O", 0.0178, 0.9162, 0.7957], ["Al", 0.2653, 0.7884, 0.6818], ["Ti", 0.0505, 0.1684, 0.7323], ["O", 0.1118, 0.8923, 0.9171], ["Al", 0.6021, 0.342, 0.7443], ["Al", 0.1551, 0.1872, 0.6669], ["O", 0.3179, 0.1972, 0.6522], ["Al", 0.5049, 0.6527, 0.9413], ["N", 0.4808, 0.3307, 0.8539], ["Al", 0.529, 0.519, 0.7152], ["Al", 0.2698, 0.0034, 0.9371], ["O", 0.0606, 0.5416, 0.7463], ["Al", 0.1049, 0.2034, 0.871], ["O", 0.7669, 0.8141, 0.8388], ["Al", 0.7816, 0.4637, 0.8887], ["O", 0.729, 0.1844, 0.8302], ["O", 0.0641, 0.3199, 0.8227], ["N", 0.6469, 0.3193, 0.6539], ["N", 0.1137, 0.1329, 0.9064], ["O", 0.2553, 0.3668, 0.8658], ["Al", 0.2288, 0.4883, 0.9356], ["O", 0.1368, 0.4732, 0.6952], ["O", 0.8723, 0.0108, 0.7408], ["Ti", 0.2366, 0.0676, 0.777], ["N", 0.7732, 0.1477, 0.9218], ["Ti", 0.2254, 0.3574, 0.7967], ["Ti", 0.4275, 0.4451, 0.8797], ["Ti", 0.0288, 0.7, 0.9401], ["Al", 0.6038, 0.7971, 0.8477], ["Al", 0.8145, 0.4435, 0.6723], ["O", 0.5232, 0.8017, 0.918], ["O", 0.423, 0.3074, 0.908], ["O", 0.7693, 0.5112, 0.8489], ["Al", 0.3413, 0.1949, 0.72], ["O", 0.8961, 0.4008, 0.875], ["N", 0.5076, 0.3478, 0.7062], ["Al", 0.4907, 0.3332, 0.6667], ["O", 0.4209, 0.6458, 0.7575], ["O", 0.6188, 0.9731, 0.7604], ["Ti", 0.7311, 0.1092, 0.7342], ["Al", 0.9067, 0.4038, 0.7635], ["O", 0.8551, 0.0425, 0.8096], ["O", 0.4001, 0.2252, 0.7572], ["Al", 0.0863, 0.4954, 0.8179]]}, "structure_after_r2scan": {"lattice_angstrom": [[9.567, 5.524, 0.0], [-9.567, 5.524, 0.0], [0.0, 0.0, 45.822]], "sites_fractional": [["Ga", 0.9951, 0.499, 0.6115], ["Ga", 0.1664, 0.8339, 0.6131], ["Ga", 0.9987, 0.0053, 0.6101], ["Ga", 0.1657, 0.3372, 0.61], ["Ga", 0.3357, 0.6742, 0.6159], ["Ga", 0.3292, 0.1692, 0.6125], ["Ga", 0.4943, 0.5, 0.6136], ["Ga", 0.6687, 0.8375, 0.614], ["Ga", 0.5036, 0.0037, 0.6128], ["Ga", 0.6623, 0.3325, 0.6128], ["Ga", 0.8305, 0.6682, 0.6103], ["Ga", 0.8326, 0.1685, 0.6085], ["N", 0.1661, 0.6672, 0.5995], ["N", 0.3335, 0.0023, 0.6], ["N", 0.1668, 0.1707, 0.597], ["N", 0.3324, 0.5069, 0.599], ["N", 0.5004, 0.8357, 0.5991], ["N", 0.4966, 0.3348, 0.5984], ["N", 0.6617, 0.6669, 0.5989], ["N", 0.8312, 0.0004, 0.5966], ["N", 0.6651, 0.1692, 0.5972], ["N", 0.8295, 0.5006, 0.5978], ["N", 0.0016, 0.8372, 0.5986], ["N", 0.9999, 0.3361, 0.5968], ["Ga", 0.1675, 0.6666, 0.5565], ["Ga", 0.3337, 0.0005, 0.5564], ["Ga", 0.1672, 0.1674, 0.555], ["Ga", 0.3341, 0.5021, 0.5562], ["Ga", 0.5001, 0.8333, 0.5565], ["Ga", 0.4998, 0.334, 0.556], ["Ga", 0.6651, 0.6666, 0.5561], ["Ga", 0.8323, 0.9991, 0.5549], ["Ga", 0.6657, 0.167, 0.5552], ["Ga", 0.8324, 0.4994, 0.5555], ["Ga", 0.0008, 0.8339, 0.5557], ["Ga", 0.0004, 0.334, 0.5548], ["N", 0.0, 0.5, 0.5417], ["N", 0.1667, 0.8333, 0.5417], ["N", 0.0, 0.0, 0.5417], ["N", 0.1667, 0.3333, 0.5417], ["N", 0.3333, 0.6667, 0.5417], ["N", 0.3333, 0.1667, 0.5417], ["N", 0.5, 0.5, 0.5417], ["N", 0.6667, 0.8333, 0.5417], ["N", 0.5, 0.0, 0.5417], ["N", 0.6667, 0.3333, 0.5417], ["N", 0.8333, 0.6667, 0.5417], ["N", 0.8333, 0.1667, 0.5417], ["Ga", 0.0, 0.5, 0.499], ["Ga", 0.1667, 0.8333, 0.499], ["Ga", 0.0, 0.0, 0.499], ["Ga", 0.1667, 0.3333, 0.499], ["Ga", 0.3333, 0.6667, 0.499], ["Ga", 0.3333, 0.1667, 0.499], ["Ga", 0.5, 0.5, 0.499], ["Ga", 0.6667, 0.8333, 0.499], ["Ga", 0.5, 0.0, 0.499], ["Ga", 0.6667, 0.3333, 0.499], ["Ga", 0.8333, 0.6667, 0.499], ["Ga", 0.8333, 0.1667, 0.499], ["N", 0.1667, 0.6667, 0.485], ["N", 0.3333, 1.0, 0.485], ["N", 0.1667, 0.1667, 0.485], ["N", 0.3333, 0.5, 0.485], ["N", 0.5, 0.8333, 0.485], ["N", 0.5, 0.3333, 0.485], ["N", 0.6667, 0.6667, 0.485], ["N", 0.8333, 1.0, 0.485], ["N", 0.6667, 0.1667, 0.485], ["N", 0.8333, 0.5, 0.485], ["N", 0.0, 0.8333, 0.485], ["N", 1.0, 0.3333, 0.485], ["Ga", 0.1667, 0.6667, 0.4423], ["Ga", 0.3333, 1.0, 0.4423], ["Ga", 0.1667, 0.1667, 0.4423], ["Ga", 0.3333, 0.5, 0.4423], ["Ga", 0.5, 0.8333, 0.4423], ["Ga", 0.5, 0.3333, 0.4423], ["Ga", 0.6667, 0.6667, 0.4423], ["Ga", 0.8333, 1.0, 0.4423], ["Ga", 0.6667, 0.1667, 0.4423], ["Ga", 0.8333, 0.5, 0.4423], ["Ga", 0.0, 0.8333, 0.4423], ["Ga", 1.0, 0.3333, 0.4423], ["N", 0.0, 0.5, 0.4283], ["N", 0.1667, 0.8333, 0.4283], ["N", 0.0, 0.0, 0.4283], ["N", 0.1667, 0.3333, 0.4283], ["N", 0.3333, 0.6667, 0.4283], ["N", 0.3333, 0.1667, 0.4283], ["N", 0.5, 0.5, 0.4283], ["N", 0.6667, 0.8333, 0.4283], ["N", 0.5, 0.0, 0.4283], ["N", 0.6667, 0.3333, 0.4283], ["N", 0.8333, 0.6667, 0.4283], ["N", 0.8333, 0.1667, 0.4283], ["Ga", 0.0, 0.5, 0.3856], ["Ga", 0.1667, 0.8333, 0.3856], ["Ga", 0.0, 0.0, 0.3856], ["Ga", 0.1667, 0.3333, 0.3856], ["Ga", 0.3333, 0.6667, 0.3856], ["Ga", 0.3333, 0.1667, 0.3856], ["Ga", 0.5, 0.5, 0.3856], ["Ga", 0.6667, 0.8333, 0.3856], ["Ga", 0.5, 0.0, 0.3856], ["Ga", 0.6667, 0.3333, 0.3856], ["Ga", 0.8333, 0.6667, 0.3856], ["Ga", 0.8333, 0.1667, 0.3856], ["N", 0.1667, 0.6667, 0.3716], ["N", 0.3333, 1.0, 0.3716], ["N", 0.1667, 0.1667, 0.3716], ["N", 0.3333, 0.5, 0.3716], ["N", 0.5, 0.8333, 0.3716], ["N", 0.5, 0.3333, 0.3716], ["N", 0.6667, 0.6667, 0.3716], ["N", 0.8333, 1.0, 0.3716], ["N", 0.6667, 0.1667, 0.3716], ["N", 0.8333, 0.5, 0.3716], ["N", 0.0, 0.8333, 0.3716], ["N", 1.0, 0.3333, 0.3716], ["H", 0.3333, 1.0, 0.3494], ["H", 0.1667, 0.1667, 0.3494], ["H", 0.3333, 0.5, 0.3494], ["H", 0.5, 0.8333, 0.3494], ["H", 0.6667, 0.6667, 0.3494], ["H", 0.6667, 0.1667, 0.3494], ["H", 0.8333, 0.5, 0.3494], ["H", 0.0, 0.8333, 0.3494], ["H", 1.0, 0.3333, 0.3494], ["Ga", 0.0027, 0.5055, 0.9995], ["Ga", 0.1756, 0.8337, 0.001], ["Ga", 0.001, 0.9979, 0.002], ["Ga", 0.171, 0.3343, 1.0], ["Ga", 0.3326, 0.6617, 0.9983], ["Ga", 0.3281, 0.1603, 0.9995], ["Ga", 0.5034, 0.4981, 0.0009], ["Ga", 0.6623, 0.8237, 0.9998], ["Ga", 0.5025, 0.9937, 0.0002], ["Ga", 0.6609, 0.3286, 0.9984], ["Ga", 0.8395, 0.668, 0.9973], ["Ga", 0.8344, 0.1643, 0.0054], ["N", 0.1705, 0.6657, 0.015], ["N", 0.3404, 0.0018, 0.0145], ["N", 0.1648, 0.1663, 0.0147], ["N", 0.3353, 0.4969, 0.0144], ["N", 0.5002, 0.8273, 0.0143], ["N", 0.497, 0.3277, 0.0139], ["N", 0.6716, 0.6634, 0.0144], ["N", 0.8294, 0.9947, 0.014], ["N", 0.6684, 0.1666, 0.0135], ["N", 0.8294, 0.4956, 0.0123], ["N", 0.0069, 0.8343, 0.0145], ["N", 0.0017, 0.3344, 0.0127], ["Ga", 0.1681, 0.6671, 0.0567], ["Ga", 0.334, 0.0004, 0.0567], ["Ga", 0.1671, 0.1672, 0.0569], ["Ga", 0.3341, 0.5004, 0.0565], ["Ga", 0.4995, 0.8317, 0.0564], ["Ga", 0.4993, 0.3326, 0.0563], ["Ga", 0.6678, 0.6659, 0.0565], ["Ga", 0.8322, 0.9976, 0.0573], ["Ga", 0.6653, 0.167, 0.0569], ["Ga", 0.8323, 0.4999, 0.0555], ["Ga", 0.0008, 0.8326, 0.0566], ["Ga", 0.0019, 0.3354, 0.0568], ["N", 0.0, 0.5, 0.0706], ["N", 0.1667, 0.8333, 0.0706], ["N", 0.0, 0.0, 0.0706], ["N", 0.1667, 0.3333, 0.0706], ["N", 0.3333, 0.6667, 0.0706], ["N", 0.3333, 0.1667, 0.0706], ["N", 0.5, 0.5, 0.0706], ["N", 0.6667, 0.8333, 0.0706], ["N", 0.5, 0.0, 0.0706], ["N", 0.6667, 0.3333, 0.0706], ["N", 0.8333, 0.6667, 0.0706], ["N", 0.8333, 0.1667, 0.0706], ["Ga", 0.0, 0.5, 0.1134], ["Ga", 0.1667, 0.8333, 0.1134], ["Ga", 0.0, 0.0, 0.1134], ["Ga", 0.1667, 0.3333, 0.1134], ["Ga", 0.3333, 0.6667, 0.1134], ["Ga", 0.3333, 0.1667, 0.1134], ["Ga", 0.5, 0.5, 0.1134], ["Ga", 0.6667, 0.8333, 0.1134], ["Ga", 0.5, 0.0, 0.1134], ["Ga", 0.6667, 0.3333, 0.1134], ["Ga", 0.8333, 0.6667, 0.1134], ["Ga", 0.8333, 0.1667, 0.1134], ["N", 0.1667, 0.6667, 0.1273], ["N", 0.3333, 1.0, 0.1273], ["N", 0.1667, 0.1667, 0.1273], ["N", 0.3333, 0.5, 0.1273], ["N", 0.5, 0.8333, 0.1273], ["N", 0.5, 0.3333, 0.1273], ["N", 0.6667, 0.6667, 0.1273], ["N", 0.8333, 1.0, 0.1273], ["N", 0.6667, 0.1667, 0.1273], ["N", 0.8333, 0.5, 0.1273], ["N", 0.0, 0.8333, 0.1273], ["N", 1.0, 0.3333, 0.1273], ["Ga", 0.1667, 0.6667, 0.17], ["Ga", 0.3333, 1.0, 0.17], ["Ga", 0.1667, 0.1667, 0.17], ["Ga", 0.3333, 0.5, 0.17], ["Ga", 0.5, 0.8333, 0.17], ["Ga", 0.5, 0.3333, 0.17], ["Ga", 0.6667, 0.6667, 0.17], ["Ga", 0.8333, 1.0, 0.17], ["Ga", 0.6667, 0.1667, 0.17], ["Ga", 0.8333, 0.5, 0.17], ["Ga", 0.0, 0.8333, 0.17], ["Ga", 1.0, 0.3333, 0.17], ["N", 0.0, 0.5, 0.184], ["N", 0.1667, 0.8333, 0.184], ["N", 0.0, 0.0, 0.184], ["N", 0.1667, 0.3333, 0.184], ["N", 0.3333, 0.6667, 0.184], ["N", 0.3333, 0.1667, 0.184], ["N", 0.5, 0.5, 0.184], ["N", 0.6667, 0.8333, 0.184], ["N", 0.5, 0.0, 0.184], ["N", 0.6667, 0.3333, 0.184], ["N", 0.8333, 0.6667, 0.184], ["N", 0.8333, 0.1667, 0.184], ["Ga", 0.0, 0.5, 0.2267], ["Ga", 0.1667, 0.8333, 0.2267], ["Ga", 0.0, 0.0, 0.2267], ["Ga", 0.1667, 0.3333, 0.2267], ["Ga", 0.3333, 0.6667, 0.2267], ["Ga", 0.3333, 0.1667, 0.2267], ["Ga", 0.5, 0.5, 0.2267], ["Ga", 0.6667, 0.8333, 0.2267], ["Ga", 0.5, 0.0, 0.2267], ["Ga", 0.6667, 0.3333, 0.2267], ["Ga", 0.8333, 0.6667, 0.2267], ["Ga", 0.8333, 0.1667, 0.2267], ["N", 0.1667, 0.6667, 0.2407], ["N", 0.3333, 1.0, 0.2407], ["N", 0.1667, 0.1667, 0.2407], ["N", 0.3333, 0.5, 0.2407], ["N", 0.5, 0.8333, 0.2407], ["N", 0.5, 0.3333, 0.2407], ["N", 0.6667, 0.6667, 0.2407], ["N", 0.8333, 1.0, 0.2407], ["N", 0.6667, 0.1667, 0.2407], ["N", 0.8333, 0.5, 0.2407], ["N", 0.0, 0.8333, 0.2407], ["N", 1.0, 0.3333, 0.2407], ["H", 0.3333, 1.0, 0.2629], ["H", 0.1667, 0.1667, 0.2629], ["H", 0.3333, 0.5, 0.2629], ["H", 0.5, 0.8333, 0.2629], ["H", 0.6667, 0.6667, 0.2629], ["H", 0.6667, 0.1667, 0.2629], ["H", 0.8333, 0.5, 0.2629], ["H", 0.0, 0.8333, 0.2629], ["H", 1.0, 0.3333, 0.2629], ["Al", 0.7497, 0.7471, 0.674], ["Ti", 0.7559, 0.3623, 0.8217], ["Al", 0.8468, 0.8495, 0.9459], ["O", 0.5862, 0.5045, 0.7522], ["N", 0.4333, 0.4691, 0.8042], ["O", 0.4132, 0.8555, 0.7038], ["O", 0.2206, 0.5366, 0.7922], ["O", 0.1428, 0.5948, 0.85], ["O", 0.0021, 0.0476, 0.6492], ["O", 0.5347, 0.9839, 0.9614], ["N", 0.3018, 0.1571, 0.9582], ["O", 0.4641, 0.4725, 0.6539], ["N", 0.917, 0.4303, 0.8023], ["Al", 0.4687, 0.3216, 0.9447], ["Al", 0.6788, 0.1644, 0.6707], ["Al", 0.5875, 0.0161, 0.8428], ["Ti", 0.0275, 0.9396, 0.8914], ["O", 0.9479, 0.5873, 0.9067], ["O", 0.207, 0.2188, 0.7041], ["O", 0.9395, 0.7678, 0.87], ["Ti", 0.0922, 0.5682, 0.8872], ["N", 0.355, 0.6974, 0.6585], ["Ti", 0.2345, 0.5251, 0.7516], ["Ti", 0.7585, 0.6515, 0.8632], ["Al", 0.7842, 0.0147, 0.8962], ["O", 0.2283, 0.7041, 0.9108], ["O", 0.6531, 0.2764, 0.8979], ["O", 0.8216, 0.3047, 0.6919], ["Al", 0.702, 0.9275, 0.7903], ["O", 0.798, 0.4434, 0.7455], ["O", 0.9593, 0.4637, 0.6507], ["O", 0.512, 0.4893, 0.9603], ["O", 0.6925, 0.5486, 0.8965], ["N", 0.5955, 0.1591, 0.7336], ["Al", 0.1406, 0.1609, 0.9447], ["Al", 0.8452, 0.0339, 0.6696], ["Ti", 0.933, 0.8858, 0.7585], ["O", 0.1553, 0.3378, 0.6514], ["O", 0.6745, 0.7862, 0.9602], ["O", 0.535, 0.0104, 0.653], ["O", 0.5557, 0.6263, 0.8623], ["Al", 0.9436, 0.9418, 0.8252], ["N", 0.35, 0.647, 0.9582], ["O", 0.9855, 0.0144, 0.9617], ["O", 0.9777, 0.1758, 0.6919], ["O", 0.8324, 0.1726, 0.649], ["Al", 0.9571, 0.6049, 0.7305], ["O", 0.3118, 0.9505, 0.7683], ["N", 0.6935, 0.859, 0.6551], ["O", 0.3659, 0.519, 0.7115], ["O", 0.6943, 0.0247, 0.6937], ["Al", 0.8987, 0.1841, 0.8337], ["Ti", 0.9972, 0.7587, 0.6793], ["O", 0.3901, 0.5163, 0.9149], ["N", 0.2585, 0.1983, 0.8068], ["O", 0.7266, 0.7863, 0.7804], ["O", 0.1614, 0.8177, 0.654], ["O", 0.1158, 0.7323, 0.7053], ["O", 0.1687, 0.3269, 0.9587], ["O", 0.3263, 0.041, 0.7101], ["O", 0.0941, 0.4195, 0.9103], ["N", 0.9269, 0.1569, 0.8723], ["Ti", 0.6136, 0.1404, 0.933], ["O", 0.832, 0.674, 0.6505], ["O", 0.8686, 0.5799, 0.6959], ["N", 0.1174, 0.0522, 0.7473], ["O", 0.8946, 0.2396, 0.7501], ["O", 0.9387, 0.7406, 0.7458], ["Ti", 0.5515, 0.611, 0.7768], ["Ti", 0.3981, 0.8247, 0.9316], ["Ti", 0.4788, 0.188, 0.8797], ["Ti", 0.4181, 0.9905, 0.7342], ["O", 0.2197, 0.8465, 0.9614], ["O", 0.9238, 0.8619, 0.6898], ["Al", 0.9837, 0.3329, 0.6743], ["Ti", 0.296, 0.5112, 0.6762], ["Ti", 0.4534, 0.314, 0.8119], ["O", 0.0681, 0.033, 0.853], ["O", 0.6242, 0.3309, 0.7946], ["N", 0.4298, 0.0264, 0.9161], ["N", 0.8923, 0.7174, 0.958], ["Al", 0.5393, 0.8693, 0.6747], ["O", 0.0263, 0.5495, 0.9611], ["O", 0.6071, 0.2861, 0.9582], ["N", 0.1781, 0.3385, 0.7571], ["O", 0.6424, 0.6726, 0.7021], ["O", 0.5738, 0.8752, 0.8194], ["O", 0.6452, 0.9391, 0.8705], ["O", 0.4646, 0.0574, 0.8531], ["Al", 0.9227, 0.2793, 0.8991], ["O", 0.8427, 0.8957, 0.9088], ["O", 0.0273, 0.9155, 0.7955], ["Al", 0.2582, 0.7719, 0.6815], ["Ti", 0.0479, 0.17, 0.7331], ["O", 0.1151, 0.883, 0.9178], ["Al", 0.6017, 0.3352, 0.745], ["Al", 0.1494, 0.1824, 0.668], ["O", 0.3121, 0.1917, 0.6527], ["Al", 0.5095, 0.6484, 0.941], ["N", 0.4888, 0.3224, 0.8531], ["Al", 0.5264, 0.5165, 0.7164], ["Al", 0.2738, 0.9972, 0.9371], ["O", 0.0643, 0.5382, 0.7468], ["Al", 0.1126, 0.1965, 0.8715], ["O", 0.7787, 0.8115, 0.8396], ["Al", 0.7856, 0.4538, 0.8885], ["O", 0.7336, 0.1776, 0.831], ["O", 0.0691, 0.3181, 0.8236], ["N", 0.6417, 0.314, 0.6543], ["N", 0.1222, 0.1237, 0.9065], ["O", 0.2639, 0.3587, 0.8658], ["Al", 0.237, 0.4835, 0.9353], ["O", 0.1334, 0.473, 0.6925], ["O", 0.874, 0.0047, 0.7404], ["Ti", 0.227, 0.0535, 0.7778], ["N", 0.7807, 0.1423, 0.9228], ["Ti", 0.2281, 0.3484, 0.798], ["Ti", 0.4364, 0.4381, 0.8795], ["Ti", 0.0308, 0.6934, 0.9405], ["Al", 0.6153, 0.7934, 0.8486], ["Al", 0.8105, 0.4385, 0.6726], ["O", 0.5262, 0.7958, 0.9175], ["O", 0.4304, 0.3008, 0.9075], ["O", 0.7775, 0.5033, 0.8485], ["Al", 0.3362, 0.1973, 0.7222], ["O", 0.9034, 0.3949, 0.8758], ["N", 0.504, 0.3449, 0.7072], ["Al", 0.485, 0.3269, 0.6678], ["O", 0.4332, 0.6473, 0.7587], ["O", 0.6296, 0.9731, 0.7621], ["Ti", 0.7273, 0.1014, 0.7345], ["Al", 0.9097, 0.3957, 0.7629], ["O", 0.8652, 0.0409, 0.8101], ["O", 0.4032, 0.2216, 0.7588], ["Al", 0.0899, 0.4917, 0.8187]]}, "definitions": "The barrier for holes is the channel's valence edge less the insulator's, and that for electrons is the insulator's conduction edge less the channel's. By our own rule, the glass's valence edge passes over one filled level for every 20 anions, which in oxides usually puts it 0.2 to 0.7 eV under the highest, and with nitrogen can put it further. Its conduction edge passes over up to as many empty levels that are spread over fewer than ten atoms.", "run_times": ["r²SCAN and HSE06 on the channel's crystal (4 atoms): 11 s on 16 vCPUs (Intel Xeon).", "melt, quench and vibrations of the glass with PET-MAD, 6 runs (115 atoms): 2,244 to 2,670 s each on 4 vCPUs (AMD EPYC).", "r²SCAN relaxation of the glass in the DFT code, 6 runs (115 atoms): 169 to 391 s each on 16 vCPUs (AMD EPYC, Intel Xeon).", "levels of the glass in the DFT code, once with HSE06 and twice with dielectric-dependent PBE0, 6 runs (115 atoms): 301 to 462 s each on 16 vCPUs (AMD EPYC, Intel Xeon).", "melt and quench of the insulator on the channel with PET-MAD, 10 runs (303 atoms): 858 to 2,095 s each on 16 vCPUs (AMD EPYC, Intel Xeon).", "r²SCAN relaxation of the stack in the DFT code, 10 runs (393 atoms): 319 to 737 s each on 16 vCPUs (AMD EPYC, Intel Xeon)."]}